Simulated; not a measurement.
{"formula": "BaPb2GeCl8", "space_group": "P2/m", "property": "electric field gradients and quadrupole couplings", "method": {"name": "r²SCAN+rVV10", "program": "dft", "known_error": "In our tests on 74 crystals, 83 quadrupole couplings of various elements lay typically 10% from the measured ones, and within 25% four times in five, though small ones can be far off."}, "notes": ["The gradients are for atoms at rest. Vzz is the tensor's principal value of largest size. A coupling is the size of eQVzz/h, for the isotope's tabulated quadrupole moment Q (Stone, IAEA, INDC(NDS)-0833, 2021). A site's number counts its element's sites in the structure's order.", "Spin–orbit coupling is left out, which can move the gradients at and beside Pb. In our tests it moved some heavy elements' by next to nothing, and Bi's in Bi₂Se₃ by over half.", "We haven't compared a gradient at Pb with measurement, so the known error doesn't cover it.", "The remaining notes are on the crystal's structure and ground state.", "Without spin–orbit coupling, the gap in r²SCAN+rVV10 of a halide of Tl or Pb is typically about 10% too narrow.", "With spin–orbit coupling a gap in r²SCAN+rVV10 is usually too narrow, so it needn't be nearer the real one than the gap without."], "caution": "Some of these results are doubtful; see the notes after them.", "values": {"sites": {"Ba": {"Vzz_1e21_V_per_m2": 2.19, "asymmetry": 0.86, "isotope": "137Ba", "quadrupole_coupling_size_MHz": 12.5, "highest_NQR_line_MHz": 6.99}, "Pb": {"Vzz_1e21_V_per_m2": 7.35, "asymmetry": 0.76}, "Ge": {"Vzz_1e21_V_per_m2": 4.3, "asymmetry": 0.29, "isotope": "73Ge", "quadrupole_coupling_size_MHz": 20.4, "highest_NQR_line_MHz": 3.37}, "Cl1": {"Vzz_1e21_V_per_m2": 3.15, "asymmetry": 0.2, "Vzz_axis": "along b", "isotope": "35Cl", "quadrupole_coupling_size_MHz": 6.22, "highest_NQR_line_MHz": 3.13}, "Cl2": {"Vzz_1e21_V_per_m2": 4.74, "asymmetry": 0.8, "Vzz_axis": "at 22° to its shortest bond (to Ge)", "isotope": "35Cl", "quadrupole_coupling_size_MHz": 9.37, "highest_NQR_line_MHz": 5.16}, "Cl3": {"Vzz_1e21_V_per_m2": 4.4, "asymmetry": 0.88, "Vzz_axis": "towards a neighbouring Ge", "isotope": "35Cl", "quadrupole_coupling_size_MHz": 8.7, "highest_NQR_line_MHz": 4.87}}}, "structure": {"cell": {"a": 6.923, "b": 9.542, "c": 5.107, "beta": 84.95}, "sites": [["Ba", "1a", 0, 0, 0], ["Pb", "2l", 0.5, 0.2632, 0.5], ["Ge", "1b", 0, 0.5, 0], ["Cl", "2m", 0.2585, 0, 0.4833], ["Cl", "2n", 0.2322, 0.5, 0.5332], ["Cl", "4o", 0.2505, 0.2732, 0.0263]], "relaxed_in": "r²SCAN+rVV10", "starting_structure": "a calculated one from the Alexandria database"}, "ground_state": {"method": "r²SCAN+rVV10", "program": "dft", "energy_above_hull_meV_per_atom": 87, "magnetic_order": "none"}, "notes_on_the_results": {"notes": ["By Löwdin's projections, Cl1's p orbital along the axis of Vzz holds 1.80 electrons, and the two across it 1.85 each on average; Cl2's p orbital along the axis of Vzz holds 1.75 electrons, and the two across it 1.84 each on average; Cl3's p orbital along the axis of Vzz holds 1.76 electrons, and the two across it 1.85 each on average. These counts move charge from anions to cations, so they compare only between sites with like neighbours, and to about 0.03 electron. In our tests an imbalance of under 0.2 electron followed the gradient poorly.", "Where the asymmetry is near 1, Vzz's sign and axis say little.", "The remaining notes are on the crystal's structure and ground state.", "The crystal's relaxation moved far from the starting structure."]}, "run_times": {"this_property": ["r²SCAN+rVV10 single point with electric field gradients (12 atoms, 120 k-points): 15 s on 16 vCPUs (Intel Xeon).", "r²SCAN+rVV10 single point (12 atoms, 120 k-points): 18 s on 16 vCPUs (Intel Xeon).", "Together these used 8.8 vCPU-minutes."]}}